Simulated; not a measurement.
{"formula": "Bi4O3(BO3)2", "space_group": "P2_1/c", "property": "relaxed structure and ground state", "method": {"name": "LDA", "program": "dft", "in_general": "The crystal is relaxed with density functional theory in a plane-wave PAW code, using LDA, the local density approximation, with spin. DFT starts from a learned potential's guess (PET-MAD or PET-OMat) where that lies near the starting structure, and from the starting structure too where the guess goes far. A few collinear magnetic orders are tried wherever a moment survives, and the relaxation keeps the starting symmetry unless such an order lowers it. All this is at 0 K, for perfectly ordered crystals, without zero-point energy, spin–orbit coupling, a Hubbard U or long-range dispersion forces.", "caveats": ["Spin–orbit coupling, which is left out, may narrow this gap. In our tests on 266 insulators with bismuth, pooled over methods from PBE and r²SCAN to hybrids and G₀W₀, it took 0.45 eV off the gap in the median, and up to 1.7.", "Its PAW files were made for PBE, and in tests two programs' LDA formation energies typically differed by 0.01 eV per atom, and by 0.02 in oxides."]}, "structure": {"cell": {"a": 11.023, "b": 6.458, "c": 10.962, "beta": 90.8}, "sites": [["Bi", "4e", 0.0018, 0.0675, 0.1607], ["Bi", "4e", 0.1565, 0.5528, 0.019], ["Bi", "4e", 0.3059, 0.0399, 0.993], ["Bi", "4e", 0.4893, 0.0187, 0.3457], ["B", "4e", 0.2489, 0.2314, 0.7658], ["B", "4e", 0.2762, 0.748, 0.2461], ["O", "4e", 0.0021, 0.5956, 0.8888], ["O", "4e", 0.1157, 0.6056, 0.5057], ["O", "4e", 0.162, 0.6755, 0.2212], ["O", "4e", 0.1733, 0.2253, 0.8657], ["O", "4e", 0.2098, 0.186, 0.1574], ["O", "4e", 0.3131, 0.7043, 0.8627], ["O", "4e", 0.355, 0.7306, 0.6496], ["O", "4e", 0.3634, 0.1554, 0.7836], ["O", "4e", 0.421, 0.1584, 0.5147]], "relaxed_in": "LDA", "starting_structure": "a measured one from the Crystallography Open Database", "before_relaxation": {"space_group": "P2_1/c", "cell": {"a": 11.107, "b": 6.627, "c": 11.044, "beta": 91.04}, "sites": [["Bi", "4e", 0.0022, 0.0768, 0.1592], ["Bi", "4e", 0.157, 0.5622, 0.0187], ["Bi", "4e", 0.3053, 0.0476, 0.9915], ["Bi", "4e", 0.492, 0.0177, 0.3469], ["B", "4e", 0.2514, 0.2352, 0.7668], ["B", "4e", 0.2712, 0.742, 0.2476], ["O", "4e", 0.0024, 0.6053, 0.8942], ["O", "4e", 0.1194, 0.6055, 0.502], ["O", "4e", 0.16, 0.6795, 0.2197], ["O", "4e", 0.1788, 0.2291, 0.8674], ["O", "4e", 0.2108, 0.1861, 0.1593], ["O", "4e", 0.3112, 0.7092, 0.8597], ["O", "4e", 0.353, 0.7461, 0.6465], ["O", "4e", 0.3642, 0.1565, 0.7818], ["O", "4e", 0.4203, 0.1528, 0.5125]]}}, "values": {"volume_Å3_per_atom": 13.0, "density_g_per_cm3": 8.53, "formation_energy_eV_per_atom": -1.927, "band_gap_eV": 2.84, "least_direct_gap_eV": 2.84, "magnetic_order": "none"}, "measured": ["Measured at an unlisted temperature: a = 11.107 Å, b = 6.627 Å, c = 11.044 Å and β = 91.04° (Hyman and Perloff, Acta Crystallographica B, 1972; COD 2105402). The relaxed volume is 4.0% smaller. In the measured cell, the relaxed fractional coordinates put every atom within 0.11 Å of its measured place."], "notes_on_the_results": {"notes": ["Relaxed Bi₄O₃(BO₃)₂: space group P2_1/c, 60 atoms in the primitive cell, 13.00 Å³ per atom, 8.53 g/cm³", "Neighbours: Bi1 has 7 O (5 at 2.24 to 2.42 and 2 at 2.71 Å) [2 more O at 3.15 to 3.21 Å]. Bi2 has 8 O (4 at 2.22 to 2.35 and 4 at 2.64 to 2.95 Å) [1 more O at 3.22 Å]. Bi3 has 7 O at 2.30 to 2.60 Å. Bi4 has 6 O at 2.14 to 2.61 Å [1 more O at 3.05 Å]. B1 and B2 have 3 O at 1.36 to 1.39 Å. O1 has 4 Bi (3 at 2.22 to 2.25 and 1 at 2.71 Å). O2 has 4 Bi at 2.24 to 2.40 Å. O3 has 1 B at 1.37 Å and 2 Bi at 2.34 and 2.35 Å. O4 has 1 B at 1.39 Å and 3 Bi (1 at 2.34 and 2 at 2.71 Å). O5 and O7 have 1 B at 1.37 to 1.38 Å and 3 Bi (2 at 2.31 to 2.50 and 1 at 2.87 to 2.95 Å). O6 and O8 have 1 B at 1.36 to 1.37 Å and 3 Bi at 2.43 to 2.64 Å. O9 has 3 Bi (1 at 2.14, 1 at 2.20 and 1 at 2.34 Å). The shortest Bi–B distance is 2.84 Å and Bi–Bi 3.40 Å.", "Formation energy: −1.927 eV per atom, from rhombohedral Bi (space group R-3m), α-rhombohedral B (space group R-3m) and O₂ molecules.", "Magnetism: no moments survive from a start with parallel spins.", "Band gap (LDA): 2.84 eV, direct, at Γ. Spin–orbit coupling, which is left out, may narrow this gap. In our tests on 266 insulators with bismuth, pooled over methods from PBE and r²SCAN to hybrids and G₀W₀, it took 0.45 eV off the gap in the median, and up to 1.7."]}, "run_times": {"this_calculation": ["The learned potential PET-MAD, first guess at the structure, which DFT may not use (60 atoms): 16 s on 4 vCPUs (AMD EPYC).", "LDA single point, 2 runs (60 atoms): 13 s (12 k-points, spin-polarised) and 25 s (54 k-points) on 16 vCPUs.", "LDA relaxation (60 atoms, 12 k-points, 9 steps): 54 s on 16 vCPUs (Intel Xeon).", "LDA single point with band energies, 3 runs (60 atoms, 12 k-points): from 8 s (bands at 6 k-points) to 76 s (bands at 58 k-points) on 16 vCPUs, summing to 97 s.", "Together these used 51 vCPU-minutes."]}}